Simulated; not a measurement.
{"formula": "MgZr3", "space_group": "P4/mmm", "property": "orbital make-up of the electronic states", "method": {"name": "r²SCAN, with Löwdin's projections of the states", "program": "our DFT code", "known_error": "In our tests on 61 crystals, our DFT code and VASP agreed within 0.05 eV on a centre and 1 point on a share nine times in ten, but another choice of orbitals often changes a share by 10 to 60% of itself, and typically moves a centre by 0.1 eV, or by 0.3 for an early metal's d and 0.7 for a metal's p."}, "notes": ["Our DFT code projects the states on free atoms' orbitals, made orthogonal by Löwdin's method, and our own script averages over energy, so counts and shares are approximate.", "A shell's centre is the mean energy of the middle 80% of its filled states, over all its element's atoms, and its marks are the means around their 10% and 90% points. Its count includes its share of the bonds, so a formally empty shell has one too.", "Energies are from the Fermi level, and states are counted down to −17 eV. A shell may have gaps between its marks, so its centre is a mean and needn't be a level. Weight in a distant band can pull a mark far out, and the centre too.", "Densities of states are of both spins, and are converged to about 5%, except beside narrow peaks and in dips. Those at the Fermi level are averaged over about 0.1 eV, so beside a steep edge they take in its tail.", "The rest of the states lies in shells that aren't named, such as most elements' outer s, or in no orbital, as between the atoms. Most metals' empty p shells aren't projected on, so their neighbours' counts and shares take in part of that weight."], "values": {"filled_shells": {"Zr 4d": {"electrons_per_atom": 3.2, "centre_eV": -1.4, "lower_mark_eV": -2.7, "upper_mark_eV": -0.3}}, "states_at_the_fermi_level_per_eV_per_atom": 0.97, "mean_states_per_eV_per_atom_in_ranges_from_the_fermi_level": {"−1.5 to 0 eV": 1.03, "−0.3 to 0 eV": 0.9, "0 to 0.3 eV": 0.85, "0 to 1.5 eV": 1.12}, "shares_at_the_fermi_level_percent": {"Zr 4d": 75, "the rest": 25}, "states_at_the_fermi_level_per_eV_per_atom_of_its_element": {"Zr 4d": 0.97}}, "structure": {"cell": {"a": 3.163, "c": 9.267}, "sites": [["Mg", "1a", 0, 0, 0], ["Zr", "1b", 0, 0, 0.5], ["Zr", "2h", 0.5, 0.5, 0.2573]], "relaxed_in": "r²SCAN", "starting_structure": "a calculated one from the Alexandria database"}, "ground_state": {"method": "r²SCAN", "program": "our DFT code", "energy_above_hull_meV_per_atom": 35, "magnetic_order": "none"}, "notes_on_the_results": {"notes": ["Within 1.5 eV of the Fermi level the density of states, per eV and atom and averaged over about 0.1 eV, is highest (1.64) at +0.65 eV. Within 1.5 eV of the Fermi level it is lowest (0.77) at +0.25 eV."]}, "run_times": {"this_property": ["Our DFT code, r²SCAN single point with density of states (4 atoms, 484 k-points, 3,087-point k-mesh for the density of states): 14 s on 4 vCPUs (AMD EPYC)."]}}